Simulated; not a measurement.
{"formula": "Co3Ir", "space_group": "Pmm2", "property": "electric field gradients and quadrupole couplings", "method": {"name": "r²SCAN", "program": "dft", "known_error": "These runs use the DFT code's usual PAW data, as the ground state did."}, "notes": ["The gradients are for atoms at rest. Vzz is the tensor's principal value of largest size. A coupling is the size of eQVzz/h, for the isotope's tabulated quadrupole moment Q (Stone, IAEA, INDC(NDS)-0833, 2021). A site's number counts its element's sites in the structure's order.", "Spin–orbit coupling is left out, which can move the gradients at and beside Ir. In our tests it moved some heavy elements' by next to nothing, and Bi's in Bi₂Se₃ by over half.", "The gradients are those of the magnetic state, whose order, uneven filling of the orbitals or slight distortion can give a site a gradient or an asymmetry that the structure's symmetry forbids. Where it makes a site's atoms differ, the largest is given. An NQR line leaves out the hyperfine field of that order, which would split it.", "The remaining notes are on the crystal's structure and ground state.", "r²SCAN puts the magnetic metals Cr, Fe and Co too low in energy beside many of their compounds, so one that has been made can seem unstable, most of all where that element is among its competing phases.", "r²SCAN can give a metal moments that are too large, or that the real one lacks, and can choose the wrong order."], "caution": "Some of these results are doubtful; see the notes after them.", "structure": {"cell": {"a": 2.62, "b": 4.111, "c": 4.383}, "sites": [["Co", "1a", 0, 0, 0], ["Co", "1b", 0, 0.5, 0.3378], ["Co", "1c", 0.5, 0, 0.4806], ["Ir", "1d", 0.5, 0.5, 0.837]], "relaxed_in": "r²SCAN", "starting_structure": "a calculated one from the Alexandria database"}, "values": {"sites": {"Co1": {"Vzz_1e21_V_per_m2": -2.26, "asymmetry": 0.06, "isotope": "59Co", "quadrupole_coupling_size_MHz": 23.0, "highest_NQR_line_MHz": 4.93}, "Co2": {"Vzz_1e21_V_per_m2": -1.16, "asymmetry": 0.87, "isotope": "59Co", "quadrupole_coupling_size_MHz": 11.8, "highest_NQR_line_MHz": 2.32}, "Co3": {"Vzz_1e21_V_per_m2": 0.73, "asymmetry": 0.52, "isotope": "59Co", "quadrupole_coupling_size_MHz": 7.41, "highest_NQR_line_MHz": 1.54}, "Ir": {"Vzz_1e21_V_per_m2": 4.47, "asymmetry": 0.78, "Vzz_axis": "along c", "isotope": "191Ir", "quadrupole_coupling_size_MHz": 88.2, "highest_NQR_line_MHz": 48.4}}}, "ground_state": {"method": "r²SCAN", "program": "dft", "energy_above_hull_meV_per_atom": 31, "magnetic_order": "ferromagnetic"}, "notes_on_the_results": {"notes": ["By Löwdin's projections in the DFT code, Ir's d orbitals hold 8.07 electrons, and dxy + dx²−y² − (dxz + dyz)/2 − dz² is −0.03, with z along the axis of Vzz. These counts move charge from anions to cations, so they compare only between sites with like neighbours, and to about 0.03 electron. A positive imbalance makes Vzz more positive, but uneven p orbitals, which aren't counted, often outweigh it.", "The gradient at Ir is less sure than the known error says.", "At Co1, Co2 and Co3, a coarser mesh of k-points may change the gradient by up to a quarter, or by 0.04 × 10²¹ V/m² where it is small.", "Where the asymmetry is near 1, Vzz's sign and axis say little.", "The remaining notes are on the crystal's structure and ground state.", "Another structure of this formula, one built by analogy with a form of Mn₃Ir, in space group P6_3/mmc, lies 15 meV per atom below the crystal."]}, "run_times": {"this_property": ["r²SCAN single point with electric field gradients (4 atoms, 20,520 k-points, spin-polarised): 3.4 min on 16 vCPUs (Intel Xeon).", "r²SCAN single point with electric field gradients on a coarser k-mesh as a check (4 atoms, 8,008 k-points, spin-polarised): 2.5 min on 16 vCPUs (Intel Xeon).", "r²SCAN single point (4 atoms, 4,356 k-points, spin-polarised): 61 s on 16 vCPUs (AMD EPYC).", "Together these used 1.8 vCPU-hours."]}}